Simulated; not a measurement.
{"formula": "Cu2Si", "space_group": "Cmmm", "property": "electric field gradients and quadrupole couplings", "method": {"name": "r²SCAN", "program": "dft", "known_error": "In our tests on 74 crystals, 83 quadrupole couplings of various elements lay typically 10% from the measured ones, and within 25% four times in five, though small ones can be far off."}, "notes": ["The gradients are for atoms at rest. Vzz is the tensor's principal value of largest size. A coupling is the size of eQVzz/h, for the isotope's tabulated quadrupole moment Q (Stone, IAEA, INDC(NDS)-0833, 2021). A site's number counts its element's sites in the structure's order."], "caution": "Some of these results are doubtful; see the notes after them.", "values": {"sites": {"Cu1": {"Vzz_1e21_V_per_m2": -1.34, "asymmetry": 0.09, "Vzz_axis": "along a", "isotope": "63Cu", "quadrupole_coupling_size_MHz": 7.13, "highest_NQR_line_MHz": 3.57}, "Cu2": {"Vzz_1e21_V_per_m2": -1.88, "asymmetry": 0.19, "Vzz_axis": "along c", "isotope": "63Cu", "quadrupole_coupling_size_MHz": 9.99, "highest_NQR_line_MHz": 5.03}, "Cu3": {"Vzz_1e21_V_per_m2": -1.1, "asymmetry": 0.3, "Vzz_axis": "along b", "isotope": "63Cu", "quadrupole_coupling_size_MHz": 5.87, "highest_NQR_line_MHz": 2.98}, "Si": {"Vzz_1e21_V_per_m2": 0.18, "asymmetry": 0.94}}}, "structure": {"cell": {"a": 3.583, "b": 10.948, "c": 3.643}, "sites": [["Cu", "2a", 0, 0, 0], ["Cu", "2c", 0.5, 0, 0.5], ["Cu", "4i", 0, 0.331, 0], ["Si", "4j", 0, 0.1638, 0.5]], "relaxed_in": "r²SCAN", "starting_structure": "a calculated one from the Alexandria database"}, "ground_state": {"method": "r²SCAN", "program": "dft", "energy_above_hull_meV_per_atom": 105, "magnetic_order": "none"}, "notes_on_the_results": {"notes": ["At Cu2, a coarser mesh of k-points changes the gradient by 6%.", "At Cu3, a coarser mesh of k-points changes the gradient by 7%.", "By Löwdin's projections, Cu1's d orbitals hold 9.74 electrons, and dxy + dx²−y² − (dxz + dyz)/2 − dz² is −0.03, with z along the axis of Vzz; Cu2's d orbitals hold 9.74 electrons, and dxy + dx²−y² − (dxz + dyz)/2 − dz² is −0.04, with z along the axis of Vzz; Cu3's d orbitals hold 9.72 electrons, and dxy + dx²−y² − (dxz + dyz)/2 − dz² is −0.02, with z along the axis of Vzz. These counts move charge from anions to cations, so they compare only between sites with like neighbours, and to about 0.03 electron. A positive imbalance makes Vzz more positive, but uneven p orbitals, which aren't counted, often outweigh it.", "At Si, a coarser mesh of k-points may change the gradient by up to a quarter, or by 0.04 × 10²¹ V/m² where it is small.", "Where the asymmetry is near 1, Vzz's sign and axis say little.", "The remaining notes are on the crystal's structure and ground state.", "Another structure of this formula, one from Alexandria in space group P-62m, lies 9 meV per atom below the crystal."]}, "run_times": {"this_property": ["r²SCAN single point with electric field gradients (6 atoms, 5,616 k-points): 20 s on 16 vCPUs (AMD EPYC).", "r²SCAN single point with electric field gradients (6 atoms, 2,700 k-points): 30 s on 4 vCPUs (Intel Xeon).", "r²SCAN single point (6 atoms, 1,200 k-points): 32 s on 4 vCPUs (Intel Xeon).", "Together these used 9.5 vCPU-minutes."]}}